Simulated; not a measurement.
{"formula": "C2H5KN3O4PS", "space_group": "P-1", "property": "refractive index and optical absorption", "method": {"name": "r²SCAN+rVV10 by independent particles, moved to HSE06's gap, without excitons, local fields, phonons or spin–orbit coupling", "program": "dft", "known_error": "In our tests on 54 crystals with direct gaps over 1.2 eV, it missed the refractive index measured below the gap by 3% on average, while Abbe numbers were about a quarter too high, and absorption near the edge was often only half the measured."}, "notes": ["Local fields, which are strong in a molecule or a molecular ion, would lower the index most along its bonds, and can halve the birefringence, though they hardly changed a carbonate's.", "Coordinates of k are in the reciprocal axes of the conventional cell.", "The remaining notes are on the crystal's structure and ground state.", "The gap in r²SCAN+rVV10 is typically 20 to 30% too narrow, by our tests."], "structure": {"cell": {"a": 5.978, "b": 6.793, "c": 10.458, "alpha": 87.25, "beta": 78, "gamma": 77.06}, "sites": [["K", "2i", 0.0198, 0.1759, 0.1774], ["C", "2i", 0.2878, 0.498, 0.3558], ["C", "2i", 0.3309, 0.7847, 0.4787], ["P", "2i", 0.4289, 0.2651, 0.769], ["O", "2i", 0.19, 0.355, 0.3599], ["O", "2i", 0.259, 0.8829, 0.5814], ["O", "2i", 0.3878, 0.7945, 0.9157], ["O", "2i", 0.4078, 0.8861, 0.1632], ["N", "2i", 0.2163, 0.6408, 0.4538], ["N", "2i", 0.4698, 0.5202, 0.2588], ["N", "2i", 0.4767, 0.1942, 0.6109], ["H", "2i", 0.067, 0.6329, 0.5226], ["H", "2i", 0.3845, 0.8009, 0.0094], ["H", "2i", 0.3932, 0.0842, 0.5918], ["H", "2i", 0.4568, 0.9093, 0.8811], ["H", "2i", 0.4846, 0.5895, 0.8133], ["S", "2i", 0.0966, 0.3173, 0.8498]], "relaxed_in": "r²SCAN+rVV10", "starting_structure": "a calculated one from the Materials Project"}, "values": {"refractive_index_at_long_wavelengths": 1.67, "electronic_permittivity": 2.8, "refractive_index_at_589_nm": 1.7, "refractive_index_at_589_nm_by_polarisation": {"at 48° from c": 1.56, "at 34° from b": 1.72, "at 39° from a": 1.8}, "birefringence_at_long_wavelengths": 0.221, "birefringence_at_589_nm": 0.237, "abbe_number": 41, "onset_of_direct_absorption_at_1_per_μm_eV": 5.63, "onset_above_band_gap_eV": 0.47, "onset_of_direct_absorption_at_10_per_μm_eV": 6.39, "direct_absorption_at_589_nm_per_μm": 0, "efficiency_of_an_ideal_solar_cell_0.5_μm_thick_by_direct_absorption_percent": 0.0}, "ground_state": {"method": "r²SCAN+rVV10", "program": "dft", "energy_above_hull_meV_per_atom": 83, "magnetic_order": "none"}, "notes_on_the_results": {"notes": ["Every transition is moved up by 0.91 eV, which makes the least direct gap 5.19 eV, as in HSE06. The band gap in HSE06 is 5.16 eV, and without phonons nothing is absorbed between the two.", "The transition across r²SCAN+rVV10's least direct gap, at a point near k = (0.29, 0.05, 0.44), is forbidden or nearly so: its Kane energy 2|p|²/m is under 0.01 eV. The first transition at that point whose mean Kane energy is 1 eV or more lies 1.32 eV higher.", "Direct absorption that is under 1 per μm, but can still matter in a thick piece, begins at the least direct gap of 5.19 eV.", "Some polarisation reaches 1 per μm at 5.32 eV, and at 6.38 eV all of them do, a spread of 1.07 eV. The first polarisation lies at 13° from c and the last at 13° from b, 88° apart. In between, the strongest absorption falls back to 1.1 per μm, at 5.55 eV.", "Up to 12 eV, the mean ε₂, smoothed, has peaks of 3.5 at 7.2 eV, 2.2 at 8.1 eV and 2.8 at 9.1 eV.", "The onsets share the error of HSE06's gap. In our tests on crystals other than halides to which it gave 4 to 6 eV, HSE06 missed 14 measured band gaps by 0.4 eV on average, nearly always too narrow, and 28 edges of absorption by as much, either way."]}, "run_times": {"this_property": ["HSE06 single point with band energies (34 atoms, 18 k-points, bands at 8 k-points): 35 s on 16 vCPUs (AMD EPYC).", "r²SCAN+rVV10 single point with independent-particle optics, 2 runs (34 atoms, 48 k-points): 28 s (1 k-point for the optics, 55 empty bands) and 4.4 min (92 empty bands) on 16 vCPUs (AMD EPYC).", "Together these used 87 vCPU-minutes."]}}